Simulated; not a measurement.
{"formula": "BaTiGeO5", "space_group": "C2/c", "property": "band gap under pressure", "method": {"name": "r²SCAN, from cells of slightly less and more volume with the shape and atoms relaxed, at 0 K", "program": "dft", "known_error": "In our tests of r²SCAN on nine mostly stiff crystals without moments, the gap's dE/d ln V was on average 1.0 eV from the measured one and its dE/dP 7 meV per GPa, though a soft crystal's error per GPa can be many times that."}, "notes": ["The remaining notes are on the crystal's structure and ground state.", "In a wide-gap oxide of Ti, V, Nb, Ta, Mo or W, the gap in r²SCAN is typically 0 to 15% below the measured edge of absorption, by our tests."], "caution": "Some of these results are doubtful; see the notes after them.", "structure": {"cell": {"a": 6.971, "b": 9.321, "c": 7.29, "beta": 113.1}, "sites": [["Ba", "4e", 0, 0.3322, 0.25], ["Ti", "4a", 0, 0, 0], ["Ge", "4e", 0, 0.6919, 0.25], ["O", "4e", 0, 0.0511, 0.25], ["O", "8f", 0.0903, 0.1993, 0.6025], ["O", "8f", 0.1985, 0.4225, 0.9094]], "relaxed_in": "r²SCAN", "starting_structure": "a calculated one from the Alexandria database"}, "values": {"gap_slope_with_pressure_meV_per_GPa": 32.9, "gap_slope_with_log_volume_eV": -4.12, "least_direct_gap_slope_with_log_volume_eV": null, "hydrostatic_bulk_modulus_GPa": 125}, "ground_state": {"method": "r²SCAN", "program": "dft", "energy_above_hull_meV_per_atom": 33, "band_gap_eV": 3.1, "magnetic_order": "none"}, "notes_on_the_results": {"notes": ["With 2% less and more volume (steps of 0.02 in ln V), and the shape and atoms relaxed, the pressure changes by +2.60 and −2.42 GPa, which is a bulk modulus of 125 GPa. Each 1% of volume changes a by 0.50%, b by 0.26% and c by 0.37%, and the angles too.", "The r²SCAN gap changes by +82 meV when squeezed and by −83 meV when stretched, so dE/d ln V is −4.12 eV and dE/dP is 32.9 meV per GPa.", "The least direct gap changes by +64 meV when squeezed and by −81 meV when stretched. Those make no single slope. The squeezed side alone gives a dE/d ln V of −3.19 eV and the stretched side −4.04, and neither counts as a result.", "In this method a strain lowers the structure's energy, so it is mechanically unstable, and these results are for it with its symmetry kept."]}, "run_times": {"this_property": ["r²SCAN relaxation in a fixed cell, 7 runs (16 atoms, 175 k-points): from 11 s (5 steps) to 15 s (2 steps) on 16 vCPUs, summing to 96 s.", "r²SCAN single point with band energies, 3 runs (16 atoms, 45 k-points): from 8 s (bands at 61 k-points) to 8 s (bands at 59 k-points) on 16 vCPUs, summing to 24 s.", "Together these used 32 vCPU-minutes."]}}